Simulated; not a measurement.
{"pair": "Be–La", "atomic_numbers": [4, 57], "series": ["Short-range repulsion between Be and another atom", "Short-range repulsion between La and another atom"], "about": "The energy of two neutral atoms as they're pushed together, over that of the separate atoms in the same method. It sets how an ion scatters and slows in plasma etching, sputtering and implantation. Each value is that of the lowest electronic state found with the nuclei at rest. A real collision can be too fast to stay in that state, and can eject electrons, and in a solid the neighbours change the last few eV.", "method": "All-electron calculations in PySCF, spin-unrestricted, with scalar relativity (spin-free X2C), Gaussian nuclei, density fitting and no spin–orbit coupling. The basis is Dyall's uncontracted all-electron triple-zeta one, to which we added even-tempered diffuse functions, and d and f functions in its gaps. It has no counterpoise correction. Of the functionals, r²SCAN is the main one, and only ωB97M-V has a term for dispersion.", "search": "At each distance r²SCAN searched the spins and the numbers of filled σ, π, δ and φ orbitals, in the like double-zeta basis, with real orbitals and the symmetry C2v. It moved one electron at a time, tried the neighbouring distances' configurations and orbitals, and tried opposite spins on the two atoms. The other methods ranked up to twelve of its configurations within 2 eV of its lowest, in that basis. Its own lowest few and each of theirs were then run in the triple-zeta basis, where each method gives its lowest. They all start from r²SCAN's orbitals, so they can miss a state that it puts higher or lacks, as where Hartree–Fock would part the two spins further, or slide into another of the same symmetry. No solution's stability was tested, so one may be a saddle point, and too high. For each free atom, up to eight within 2 eV were run in every method. A d-block atom was also run from every high-spin filling of its s and d orbitals, and of their hybrids. Under about 100 eV, Hartree–Fock then made a like search of its own for the pair, and gives the lower of its two results. MP2 and CCSD(T) weren't run on that search's states.", "correlated_methods": "CCSD(T) is unrestricted MP2 in the triple-zeta basis, plus the difference between CCSD(T) and MP2 in the double-zeta one, without its highest empty orbitals. For the pair it's the lowest over the configurations that are lowest in r²SCAN, ωB97M-V or MP2. A run with an amplitude over 0.6 has broken down, and isn't counted, for the pair or for an atom. CCSD(T) also needs the same Hartree–Fock determinant in both bases. So under 100 eV it isn't given where a jump in the difference between their MP2 correlation energies suggests otherwise, as at about 0.2% of points. MP2 and CCSD(T) correlate the outer 33 of the 61 electrons, and are given only at distances where a gap still lies between those and the rest. In MP2 tests of four heavy pairs that freeze shallow shells, that raised the repulsion by up to 4% at 20 to 110 eV, and by up to 16% at a few eV.", "formulas": "ZBL, Kr–C and Molière aren't calculations of this pair. They're the general screened Coulomb formulas that simulators of sputtering and implantation use, with the last two on Firsov's screening length, as in SDTrimSP's manual (Mutzke et al., report IPP 2019-02).", "numerical_checks": "A sample of 89 pairs was searched again, about twice as widely. Atoms with open d shells are the hardest to search, and there is one such atom in 39 of those pairs, and two in 14. Of the sample's 1845 distances, the second search was over 0.05 eV lower at 5 (at worst by 0.08 eV, for Mg–La at 2.2 Å, or 4% of its energy of 2.11 eV), and the first at 4 (at worst by 0.12 eV, for Br–Zr at 2 Å, or 7.1% of its energy of -1.67 eV). At 24 test geometries of 12 pairs, a much finer grid, exact integrals on the same density, and dropping fewer nearly dependent functions each moved r²SCAN's repulsion by at most 0.004 eV, and at most 0.7%.", "lab_check": "This sort of pair hasn't been checked against measurements, which we have only for pairs of noble gases. Pairs of noble gases missed our check against 26 curves of 14 pairs, which were fitted to the scattering of fast beams between 1954 and 1974, and mostly come from one review (Leonas, Sov. Phys. Usp. 15, 266 (1973)). At the middles of those curves, from 0.4 to 78 eV, r²SCAN's closest approach is off by a mean 5.4% (the mark was 5%, the signed mean is +3.7% and the worst 13%), CCSD(T)'s by 5.4% and the ZBL formula's by 9.7%. In its changes between pairs, of a mean 0.61 Å, r²SCAN is off by 21% (the mark was a third), with the right sign in 219 of the 222 over 0.1 Å.", "doubts": ["CCSD(T) puts the free La atom's configuration that is lowest in r²SCAN 0.5 eV over another. So the two methods' curves end in unlike atoms, and r²SCAN's last few eV are less sure, as are the formulas' errors against them.", "Some of these results are doubtful; see the notes after them."], "free_atoms_in_r²SCAN": {"Be": {"spin": 0, "highest_filled_level_eV": -5.75}, "La": {"spin": 3, "highest_filled_level_eV": -2.94, "spin_in_other_methods": {"LDA": 1, "PBE0": 1, "ωB97M-V": 1, "MP2": 1, "CCSD(T)": 1}}}, "energies_eV": [{"distance_Å": 0.125, "r²SCAN": 10279.9, "LDA": 10270.5, "PBE0": 10278.5, "ωB97M-V": 10280.5, "Hartree–Fock": 10293.1, "MP2": 10283.2, "CCSD(T)": 10284.5, "ZBL": 10614.6, "Kr–C": 10263.9, "Molière": 9832.3}, {"distance_Å": 0.15, "r²SCAN": 7497.3, "LDA": 7487.7, "PBE0": 7496.0, "ωB97M-V": 7498.0, "Hartree–Fock": 7510.9, "MP2": 7501.0, "CCSD(T)": 7502.5, "ZBL": 7686.0, "Kr–C": 7404.7, "Molière": 7107.5}, {"distance_Å": 0.2, "r²SCAN": 4363.7, "LDA": 4355.2, "PBE0": 4363.0, "ωB97M-V": 4364.5, "Hartree–Fock": 4376.5, "MP2": 4367.7, "CCSD(T)": 4369.1, "ZBL": 4429.1, "Kr–C": 4263.4, "Molière": 4128.2}, {"distance_Å": 0.25, "r²SCAN": 2714.8, "LDA": 2707.8, "PBE0": 2714.5, "ωB97M-V": 2715.5, "Hartree–Fock": 2726.2, "MP2": 2717.8, "CCSD(T)": 2719.1, "ZBL": 2771.3, "Kr–C": 2678.1, "Molière": 2640.5}, {"distance_Å": 0.3, "r²SCAN": 1789.1, "LDA": 1782.6, "PBE0": 1789.0, "ωB97M-V": 1789.8, "Hartree–Fock": 1800.1, "MP2": 1791.7, "CCSD(T)": 1793.0, "ZBL": 1832.5, "Kr–C": 1779.6, "Molière": 1802.7}, {"distance_Å": 0.35, "r²SCAN": 1243.8, "LDA": 1237.5, "PBE0": 1243.8, "ωB97M-V": 1244.8, "Hartree–Fock": 1255.2, "MP2": 1246.5, "CCSD(T)": 1247.8, "ZBL": 1262.1, "Kr–C": 1230.5, "Molière": 1288.4}, {"distance_Å": 0.4, "r²SCAN": 901.9, "LDA": 895.7, "PBE0": 902.1, "ωB97M-V": 903.2, "Hartree–Fock": 912.3, "MP2": 905.1, "CCSD(T)": 906.3, "ZBL": 897.4, "Kr–C": 876.7, "Molière": 951.8}, {"distance_Å": 0.45, "r²SCAN": 671.0, "LDA": 665.4, "PBE0": 671.1, "ωB97M-V": 672.1, "Hartree–Fock": 681.2, "MP2": 674.4, "CCSD(T)": 675.1, "ZBL": 654.7, "Kr–C": 639.7, "Molière": 720.4}, {"distance_Å": 0.5, "r²SCAN": 506.1, "LDA": 500.8, "PBE0": 506.5, "ωB97M-V": 507.3, "Hartree–Fock": 516.1, "MP2": 509.5, "CCSD(T)": 510.3, "ZBL": 487.9, "Kr–C": 476.0, "Molière": 555.2}, {"distance_Å": 0.6, "r²SCAN": 295.6, "LDA": 291.1, "PBE0": 296.2, "ωB97M-V": 296.8, "Hartree–Fock": 305.2, "MP2": 299.0, "CCSD(T)": 299.6, "ZBL": 285.0, "Kr–C": 276.4, "Molière": 342.7}, {"distance_Å": 0.7, "r²SCAN": 180.5, "LDA": 176.8, "PBE0": 181.1, "ωB97M-V": 181.5, "Hartree–Fock": 189.2, "MP2": 183.0, "CCSD(T)": 183.8, "ZBL": 175.3, "Kr–C": 168.8, "Molière": 219.1}, {"distance_Å": 0.8, "r²SCAN": 116.1, "LDA": 113.0, "PBE0": 116.6, "ωB97M-V": 116.9, "Hartree–Fock": 123.4, "MP2": 118.2, "CCSD(T)": 118.9, "ZBL": 112.0, "Kr–C": 107.1, "Molière": 143.4}, {"distance_Å": 0.9, "r²SCAN": 77.46, "LDA": 74.86, "PBE0": 77.88, "ωB97M-V": 78.18, "Hartree–Fock": 83.59, "MP2": 79.46, "CCSD(T)": 80.02, "ZBL": 73.76, "Kr–C": 69.98, "Molière": 95.46}, {"distance_Å": 1.0, "r²SCAN": 52.29, "LDA": 50.05, "PBE0": 52.6, "ωB97M-V": 52.87, "Hartree–Fock": 57.43, "MP2": 54.06, "CCSD(T)": 54.54, "ZBL": 49.72, "Kr–C": 46.81, "Molière": 64.37}, {"distance_Å": 1.1, "r²SCAN": 35.04, "LDA": 33.08, "PBE0": 35.25, "ωB97M-V": 35.5, "Hartree–Fock": 39.36, "MP2": 36.57, "CCSD(T)": 36.97, "ZBL": 34.18, "Kr–C": 31.88, "Molière": 43.86}, {"distance_Å": 1.2, "r²SCAN": 23.19, "LDA": 21.48, "PBE0": 23.32, "ωB97M-V": 23.57, "Hartree–Fock": 26.87, "MP2": 24.51, "CCSD(T)": 24.86, "ZBL": 23.91, "Kr–C": 22.03, "Molière": 30.14}, {"distance_Å": 1.3, "r²SCAN": 15.22, "LDA": 13.73, "PBE0": 15.31, "ωB97M-V": 15.56, "Hartree–Fock": 18.42, "MP2": 16.4, "CCSD(T)": 16.68, "ZBL": 16.97, "Kr–C": 15.4, "Molière": 20.85}, {"distance_Å": 1.4, "r²SCAN": 9.998, "LDA": 8.693, "PBE0": 10.06, "ωB97M-V": 10.33, "Hartree–Fock": 12.82, "MP2": 11.07, "CCSD(T)": 11.31, "ZBL": 12.22, "Kr–C": 10.86, "Molière": 14.51}, {"distance_Å": 1.5, "r²SCAN": 6.65, "LDA": 5.511, "PBE0": 6.703, "ωB97M-V": 6.986, "Hartree–Fock": 9.156, "MP2": 7.664, "CCSD(T)": 7.844, "ZBL": 8.907, "Kr–C": 7.715, "Molière": 10.15}, {"distance_Å": 1.6, "r²SCAN": 4.54, "LDA": 3.552, "PBE0": 4.594, "ωB97M-V": 4.903, "Hartree–Fock": 6.657, "MP2": 5.526, "CCSD(T)": 5.648, "ZBL": 6.569, "Kr–C": 5.515, "Molière": 7.135}, {"distance_Å": 1.8, "r²SCAN": 1.919, "LDA": 1.259, "PBE0": 2.08, "ωB97M-V": 2.507, "Hartree–Fock": 3.321, "MP2": 2.832, "CCSD(T)": 2.892, "ZBL": 3.689, "Kr–C": 2.859, "Molière": 3.564}, {"distance_Å": 2.0, "r²SCAN": 0.369, "LDA": -0.238, "PBE0": 0.383, "ωB97M-V": 0.808, "Hartree–Fock": 1.554, "MP2": 1.043, "CCSD(T)": 1.103, "ZBL": 2.151, "Kr–C": 1.505, "Molière": 1.802}, {"distance_Å": 2.2, "r²SCAN": -0.521, "LDA": -1.046, "PBE0": -0.522, "ωB97M-V": -0.032, "Hartree–Fock": 0.568, "MP2": 0.167, "CCSD(T)": 0.161, "ZBL": 1.294, "Kr–C": 0.801, "Molière": 0.921}, {"distance_Å": 2.4, "r²SCAN": -0.922, "LDA": -1.365, "PBE0": -0.914, "ωB97M-V": -0.396, "Hartree–Fock": -0.017, "MP2": -0.201, "CCSD(T)": -0.279, "ZBL": 0.799, "Kr–C": 0.43, "Molière": 0.474}], "closest_approach": {"about": "The turning point of a head-on collision with that energy in the centre-of-mass frame, by interpolating each method's energies.", "values": [{"energy_eV": 1, "distance_Å": {"r²SCAN": 1.905, "LDA": 1.829, "PBE0": 1.914, "ωB97M-V": 1.969, "Hartree–Fock": 2.104, "MP2": 2.007, "CCSD(T)": 2.016, "ZBL": 2.306, "Kr–C": 2.129, "Molière": 2.175}, "formulas'_errors_in_%_of_r²SCAN's_distance": {"ZBL": 21.0, "Kr–C": 11.8, "Molière": 14.2}, "of_the_methods_but_Hartree–Fock": {"spread_in_%_of_r²SCAN's_distance": 9.9, "against_ZBL": "all stop the atoms closer together"}}, {"energy_eV": 3, "distance_Å": {"r²SCAN": 1.703, "LDA": 1.638, "PBE0": 1.715, "ωB97M-V": 1.752, "Hartree–Fock": 1.828, "MP2": 1.785, "CCSD(T)": 1.79, "ZBL": 1.875, "Kr–C": 1.785, "Molière": 1.85}, "formulas'_errors_in_%_of_r²SCAN's_distance": {"ZBL": 10.1, "Kr–C": 4.8, "Molière": 8.6}, "of_the_methods_but_Hartree–Fock": {"spread_in_%_of_r²SCAN's_distance": 9.0, "against_ZBL": "all stop the atoms closer together"}}, {"energy_eV": 10, "distance_Å": {"r²SCAN": 1.4, "LDA": 1.369, "PBE0": 1.401, "ωB97M-V": 1.408, "Hartree–Fock": 1.473, "MP2": 1.427, "CCSD(T)": 1.433, "ZBL": 1.463, "Kr–C": 1.424, "Molière": 1.504}, "formulas'_errors_in_%_of_r²SCAN's_distance": {"ZBL": 4.5, "Kr–C": 1.7, "Molière": 7.5}, "of_the_methods_but_Hartree–Fock": {"spread_in_%_of_r²SCAN's_distance": 4.5, "against_ZBL": "all stop the atoms closer together"}}, {"energy_eV": 30, "distance_Å": {"r²SCAN": 1.138, "LDA": 1.123, "PBE0": 1.139, "ωB97M-V": 1.141, "Hartree–Fock": 1.171, "MP2": 1.15, "CCSD(T)": 1.153, "ZBL": 1.136, "Kr–C": 1.116, "Molière": 1.201}, "formulas'_errors_in_%_of_r²SCAN's_distance": {"ZBL": -0.2, "Kr–C": -1.9, "Molière": 5.6}, "of_the_methods_but_Hartree–Fock": {"spread_in_%_of_r²SCAN's_distance": 2.6, "against_ZBL": "they disagree on the sign"}}, {"energy_eV": 100, "distance_Å": {"r²SCAN": 0.836, "LDA": 0.829, "PBE0": 0.837, "ωB97M-V": 0.838, "Hartree–Fock": 0.853, "MP2": 0.841, "CCSD(T)": 0.843, "ZBL": 0.827, "Kr–C": 0.816, "Molière": 0.888}, "formulas'_errors_in_%_of_r²SCAN's_distance": {"ZBL": -1.1, "Kr–C": -2.4, "Molière": 6.3}, "of_the_methods_but_Hartree–Fock": {"spread_in_%_of_r²SCAN's_distance": 1.7, "against_ZBL": "all stop the atoms farther apart"}}, {"energy_eV": 300, "distance_Å": {"r²SCAN": 0.597, "LDA": 0.594, "PBE0": 0.598, "ωB97M-V": 0.598, "Hartree–Fock": 0.603, "MP2": 0.599, "CCSD(T)": 0.6, "ZBL": 0.59, "Kr–C": 0.584, "Molière": 0.629}, "formulas'_errors_in_%_of_r²SCAN's_distance": {"ZBL": -1.2, "Kr–C": -2.2, "Molière": 5.4}, "of_the_methods_but_Hartree–Fock": {"spread_in_%_of_r²SCAN's_distance": 0.9, "against_ZBL": "all stop the atoms farther apart"}}, {"energy_eV": 1000, "distance_Å": {"r²SCAN": 0.3834, "LDA": 0.3824, "PBE0": 0.3834, "ωB97M-V": 0.3836, "Hartree–Fock": 0.3851, "MP2": 0.3839, "CCSD(T)": 0.3841, "ZBL": 0.3837, "Kr–C": 0.3801, "Molière": 0.3915}, "formulas'_errors_in_%_of_r²SCAN's_distance": {"ZBL": 0.1, "Kr–C": -0.9, "Molière": 2.1}, "of_the_methods_but_Hartree–Fock": {"spread_in_%_of_r²SCAN's_distance": 0.4, "against_ZBL": "they disagree on the sign"}}, {"energy_eV": 3000, "distance_Å": {"r²SCAN": 0.2389, "LDA": 0.2386, "PBE0": 0.2389, "ωB97M-V": 0.2389, "Hartree–Fock": 0.2393, "MP2": 0.239, "CCSD(T)": 0.2391, "ZBL": 0.2411, "Kr–C": 0.2371, "Molière": 0.2348}, "formulas'_errors_in_%_of_r²SCAN's_distance": {"ZBL": 0.9, "Kr–C": -0.7, "Molière": -1.7}, "of_the_methods_but_Hartree–Fock": {"spread_in_%_of_r²SCAN's_distance": 0.2, "against_ZBL": "all stop the atoms closer together"}}]}, "momentum_transfer_cross_section": {"about": "The classical scattering integral of 1 − cos θ over the impact area, at that energy in the centre-of-mass frame, by our own quadrature. A calculated curve counts only where it's positive, so the pair's attraction is left out. The nuclear stopping is the energy that the moving atom loses to one at rest, integrated over the impact area, and so is that area times half its loss in a head-on collision. It's for the elements' mean masses, and leaves out electronic stopping.", "values": [{"energy_eV": 100, "area_Å²": {"r²SCAN": 2.72, "LDA": 2.67, "PBE0": 2.73, "ωB97M-V": 2.73, "Hartree–Fock": 2.84, "MP2": 2.76, "CCSD(T)": 2.77, "ZBL": 2.63, "Kr–C": 2.56, "Molière": 3.03}, "formulas'_errors_in_%_of_r²SCAN's_area": {"ZBL": -3.3, "Kr–C": -5.9, "Molière": 11.1}, "nuclear_stopping": {"Be on La": {"energy_in_the_laboratory_eV": 106, "eV_Å²": {"r²SCAN": 33.2, "ZBL": 32.1}}, "La on Be": {"energy_in_the_laboratory_eV": 1641, "eV_Å²": {"r²SCAN": 512.0, "ZBL": 495.0}}}}, {"energy_eV": 300, "area_Å²": {"r²SCAN": 1.44, "LDA": 1.42, "PBE0": 1.44, "ωB97M-V": 1.44, "Hartree–Fock": 1.48, "MP2": 1.45, "CCSD(T)": 1.45, "ZBL": 1.4, "Kr–C": 1.37, "Molière": 1.61}, "formulas'_errors_in_%_of_r²SCAN's_area": {"ZBL": -2.6, "Kr–C": -4.7, "Molière": 12.5}, "nuclear_stopping": {"Be on La": {"energy_in_the_laboratory_eV": 319, "eV_Å²": {"r²SCAN": 52.5, "ZBL": 51.1}}, "La on Be": {"energy_in_the_laboratory_eV": 4924, "eV_Å²": {"r²SCAN": 809.0, "ZBL": 788.0}}}}, {"energy_eV": 1000, "area_Å²": {"r²SCAN": 0.637, "LDA": 0.633, "PBE0": 0.638, "ωB97M-V": 0.638, "Hartree–Fock": 0.646, "MP2": 0.64, "CCSD(T)": 0.641, "ZBL": 0.625, "Kr–C": 0.615, "Molière": 0.683}, "formulas'_errors_in_%_of_r²SCAN's_area": {"ZBL": -1.9, "Kr–C": -3.6, "Molière": 7.1}, "nuclear_stopping": {"Be on La": {"energy_in_the_laboratory_eV": 1065, "eV_Å²": {"r²SCAN": 77.7, "ZBL": 76.2}}, "La on Be": {"energy_in_the_laboratory_eV": 16413, "eV_Å²": {"r²SCAN": 1200.0, "ZBL": 1170.0}}}}, {"energy_eV": 3000, "area_Å²": {"r²SCAN": 0.262, "LDA": 0.261, "PBE0": 0.262, "ωB97M-V": 0.262, "Hartree–Fock": 0.263, "MP2": 0.262, "CCSD(T)": 0.263, "ZBL": 0.265, "Kr–C": 0.259, "Molière": 0.265}, "formulas'_errors_in_%_of_r²SCAN's_area": {"ZBL": 1.3, "Kr–C": -1.2, "Molière": 1.0}, "nuclear_stopping": {"Be on La": {"energy_in_the_laboratory_eV": 3195, "eV_Å²": {"r²SCAN": 95.8, "ZBL": 97.0}}, "La on Be": {"energy_in_the_laboratory_eV": 49239, "eV_Å²": {"r²SCAN": 1480.0, "ZBL": 1500.0}}}}]}, "electronic_states": {"about": "In r²SCAN. The screening is the energy as a share of the bare nuclei's repulsion. The spin is the excess of electrons with one spin over those with the other, or 2S. Where S² is well over S(S + 1), the determinant mixes several spin states, and its spin needn't be the true ground state's. Other methods' spins are given where their lowest configuration's differs. A dipole is positive if the second atom's end is. The next configuration's energy is over the lowest's, and is given only where one that was run lies within 1 eV. It has to differ in its numbers of σ, π, δ or φ electrons, or of doubly filled orbitals.", "values": [{"distance_Å": 0.125, "screening": 0.391, "electrons": "25 σ, 28 π, 8 δ", "spin": 1, "S²": 0.75, "highest_filled_level_eV": -2.36, "dipole_D": 1.79, "starts_tried": 13}, {"distance_Å": 0.15, "screening": 0.343, "electrons": "25 σ, 28 π, 8 δ", "spin": 1, "S²": 0.75, "highest_filled_level_eV": -2.62, "dipole_D": 2.11, "starts_tried": 13}, {"distance_Å": 0.2, "screening": 0.266, "electrons": "25 σ, 28 π, 8 δ", "spin": 1, "S²": 0.75, "highest_filled_level_eV": -2.61, "dipole_D": 2.15, "starts_tried": 9}, {"distance_Å": 0.25, "screening": 0.207, "electrons": "25 σ, 28 π, 8 δ", "spin": 1, "S²": 0.75, "highest_filled_level_eV": -2.65, "dipole_D": 2.08, "starts_tried": 8}, {"distance_Å": 0.3, "screening": 0.163, "electrons": "25 σ, 28 π, 8 δ", "spin": 1, "S²": 0.75, "highest_filled_level_eV": -2.76, "dipole_D": 2.03, "starts_tried": 9}, {"distance_Å": 0.35, "screening": 0.133, "electrons": "25 σ, 28 π, 8 δ", "spin": 1, "S²": 0.75, "highest_filled_level_eV": -2.89, "dipole_D": 1.88, "starts_tried": 13}, {"distance_Å": 0.4, "screening": 0.11, "electrons": "25 σ, 28 π, 8 δ", "spin": 1, "S²": 0.76, "highest_filled_level_eV": -1.37, "dipole_D": 2.04, "next_configuration_eV": 0.52, "starts_tried": 15}, {"distance_Å": 0.45, "screening": 0.092, "electrons": "26 σ, 27 π, 8 δ", "spin": 1, "S²": 0.83, "highest_filled_level_eV": -2.96, "dipole_D": 4.54, "next_configuration_eV": 0.34, "starts_tried": 16}, {"distance_Å": 0.5, "screening": 0.0771, "electrons": "26 σ, 27 π, 8 δ", "spin": 1, "S²": 1.29, "highest_filled_level_eV": -2.91, "dipole_D": 3.07, "spin_in_other_methods": {"Hartree–Fock": 3}, "next_configuration_eV": 0.03, "starts_tried": 18}, {"distance_Å": 0.6, "screening": 0.054, "electrons": "25 σ, 28 π, 8 δ", "spin": 1, "S²": 0.78, "highest_filled_level_eV": -2.69, "dipole_D": -1.42, "spin_in_other_methods": {"Hartree–Fock": 3}, "next_configuration_eV": 0.67, "starts_tried": 14}, {"distance_Å": 0.7, "screening": 0.0385, "electrons": "25 σ, 28 π, 8 δ", "spin": 1, "S²": 0.76, "highest_filled_level_eV": -2.93, "dipole_D": -0.22, "starts_tried": 14}, {"distance_Å": 0.8, "screening": 0.0283, "electrons": "25 σ, 28 π, 8 δ", "spin": 1, "S²": 0.76, "highest_filled_level_eV": -3.38, "dipole_D": 1.15, "starts_tried": 14}, {"distance_Å": 0.9, "screening": 0.0212, "electrons": "25 σ, 28 π, 8 δ", "spin": 1, "S²": 0.76, "highest_filled_level_eV": -3.45, "dipole_D": 2.13, "next_configuration_eV": 0.95, "starts_tried": 14}, {"distance_Å": 1.0, "screening": 0.0159, "electrons": "25 σ, 28 π, 8 δ", "spin": 1, "S²": 0.76, "highest_filled_level_eV": -3.37, "dipole_D": 2.89, "next_configuration_eV": 0.67, "starts_tried": 14}, {"distance_Å": 1.1, "screening": 0.0117, "electrons": "25 σ, 28 π, 8 δ", "spin": 1, "S²": 0.77, "highest_filled_level_eV": -3.31, "dipole_D": 3.59, "next_configuration_eV": 0.52, "starts_tried": 14}, {"distance_Å": 1.2, "screening": 0.00848, "electrons": "25 σ, 28 π, 8 δ", "spin": 1, "S²": 0.77, "highest_filled_level_eV": -3.27, "dipole_D": 4.2, "next_configuration_eV": 0.43, "starts_tried": 14}, {"distance_Å": 1.3, "screening": 0.00603, "electrons": "25 σ, 28 π, 8 δ", "spin": 1, "S²": 0.77, "highest_filled_level_eV": -3.24, "dipole_D": 4.7, "next_configuration_eV": 0.37, "starts_tried": 14}, {"distance_Å": 1.4, "screening": 0.00426, "electrons": "25 σ, 28 π, 8 δ", "spin": 1, "S²": 0.78, "highest_filled_level_eV": -3.21, "dipole_D": 5.1, "next_configuration_eV": 0.32, "starts_tried": 17}, {"distance_Å": 1.5, "screening": 0.00304, "electrons": "25 σ, 28 π, 8 δ", "spin": 1, "S²": 0.78, "highest_filled_level_eV": -3.17, "dipole_D": 5.39, "next_configuration_eV": 0.24, "starts_tried": 18}, {"distance_Å": 1.6, "screening": 0.00221, "electrons": "25 σ, 28 π, 8 δ", "spin": 1, "S²": 0.79, "highest_filled_level_eV": -3.09, "dipole_D": 5.56, "next_configuration_eV": 0.1, "starts_tried": 17}, {"distance_Å": 1.8, "screening": 0.00105, "electrons": "26 σ, 27 π, 8 δ", "spin": 1, "S²": 1.09, "highest_filled_level_eV": -3.5, "dipole_D": 3.74, "spin_in_other_methods": {"Hartree–Fock": 5, "MP2": 3}, "next_configuration_eV": 0.17, "starts_tried": 19}, {"distance_Å": 2.0, "screening": 0.000225, "electrons": "27 σ, 26 π, 8 δ", "spin": 3, "S²": 3.99, "highest_filled_level_eV": -3.3, "dipole_D": 5.58, "spin_in_other_methods": {"Hartree–Fock": 5, "MP2": 1}, "next_configuration_eV": 0.1, "starts_tried": 21}, {"distance_Å": 2.2, "screening": -0.000349, "electrons": "27 σ, 26 π, 8 δ", "spin": 3, "S²": 3.98, "highest_filled_level_eV": -3.25, "dipole_D": 4.41, "next_configuration_eV": 0.3, "starts_tried": 21}, {"distance_Å": 2.4, "screening": -0.000674, "electrons": "27 σ, 26 π, 8 δ", "spin": 3, "S²": 3.91, "highest_filled_level_eV": -3.23, "dipole_D": 3.09, "next_configuration_eV": 0.29, "starts_tried": 19}]}, "convergence_with_the_basis": [{"distance_Å": 0.25, "r²SCAN_eV": {"double_zeta": 2723.3, "triple_zeta": 2714.8, "quadruple_zeta": 2712.8}, "triple_over_quadruple_in_%": 0.1}, {"distance_Å": 0.6, "r²SCAN_eV": {"double_zeta": 299.1, "triple_zeta": 295.6, "quadruple_zeta": 295.2}, "triple_over_quadruple_in_%": 0.1}, {"distance_Å": 1.1, "r²SCAN_eV": {"double_zeta": 35.62, "triple_zeta": 35.04, "quadruple_zeta": 34.9}, "triple_over_quadruple_in_%": 0.4}, {"distance_Å": 1.8, "r²SCAN_eV": {"double_zeta": 2.02, "triple_zeta": 1.919, "quadruple_zeta": 1.9}, "triple_over_quadruple_in_%": 1.0}], "against_VASP": {"about": "How close VASP's PAW files can come. These are other runs than those above: r²SCAN without spin and with Fermi smearing of 0.3 eV, for the pair and its atoms, so that both codes treat spin and occupations alike. The values are free energies. VASP had its PBE-made files, a cubic box of 11 Å and the stated cutoff. Its error is against PySCF with all electrons, and includes those of its frozen cores, its overlapping spheres, its cutoff and its box, and that of PySCF's basis. The box's reached 3.5% in tests with Cs, at 3 eV. VASP's error is given as a percentage only where the all-electron repulsion is over 3 eV. A null is a run that didn't converge or finish, as VASP's may not where its spheres overlap far.", "values": [{"distance_Å": 0.7, "all_electrons_eV": 180.8, "VASP_eV": {"Be and La_s at 400 eV": 115.2, "Be_sv and La at 400 eV": 140.7, "Be_sv_GW and La_GW at 900 eV": 175.4}, "error_in_%": {"Be and La_s at 400 eV": -36.3, "Be_sv and La at 400 eV": -22.2, "Be_sv_GW and La_GW at 900 eV": -2.9}}, {"distance_Å": 0.8, "all_electrons_eV": 116.4, "VASP_eV": {"Be and La_s at 400 eV": 81.65, "Be_sv and La at 400 eV": 101.4, "Be_sv_GW and La_GW at 900 eV": 113.5}, "error_in_%": {"Be and La_s at 400 eV": -29.8, "Be_sv and La at 400 eV": -12.8, "Be_sv_GW and La_GW at 900 eV": -2.4}}, {"distance_Å": 0.9, "all_electrons_eV": 77.73, "VASP_eV": {"Be and La_s at 400 eV": 58.08, "Be_sv and La at 400 eV": 75.53, "Be_sv_GW and La_GW at 900 eV": 75.02}, "error_in_%": {"Be and La_s at 400 eV": -25.3, "Be_sv and La at 400 eV": -2.8, "Be_sv_GW and La_GW at 900 eV": -3.5}}, {"distance_Å": 1.0, "all_electrons_eV": 52.49, "VASP_eV": {"Be and La_s at 400 eV": 41.27, "Be_sv and La at 400 eV": 53.23, "Be_sv_GW and La_GW at 900 eV": 50.92}, "error_in_%": {"Be and La_s at 400 eV": -21.4, "Be_sv and La at 400 eV": 1.4, "Be_sv_GW and La_GW at 900 eV": -3.0}}, {"distance_Å": 1.1, "all_electrons_eV": 35.17, "VASP_eV": {"Be and La_s at 400 eV": 29.22, "Be_sv and La at 400 eV": 35.92, "Be_sv_GW and La_GW at 900 eV": 34.62}, "error_in_%": {"Be and La_s at 400 eV": -16.9, "Be_sv and La at 400 eV": 2.1, "Be_sv_GW and La_GW at 900 eV": -1.6}}, {"distance_Å": 1.2, "all_electrons_eV": 23.27, "VASP_eV": {"Be and La_s at 400 eV": 20.58, "Be_sv and La at 400 eV": 23.84, "Be_sv_GW and La_GW at 900 eV": 23.13}, "error_in_%": {"Be and La_s at 400 eV": -11.5, "Be_sv and La at 400 eV": 2.4, "Be_sv_GW and La_GW at 900 eV": -0.6}}, {"distance_Å": 1.3, "all_electrons_eV": 15.27, "VASP_eV": {"Be and La_s at 400 eV": 14.42, "Be_sv and La at 400 eV": 15.68, "Be_sv_GW and La_GW at 900 eV": 15.24}, "error_in_%": {"Be and La_s at 400 eV": -5.5, "Be_sv and La at 400 eV": 2.7, "Be_sv_GW and La_GW at 900 eV": -0.2}}, {"distance_Å": 1.4, "all_electrons_eV": 10.01, "VASP_eV": {"Be and La_s at 400 eV": 10.06, "Be_sv and La at 400 eV": 10.28, "Be_sv_GW and La_GW at 900 eV": 10.04}, "error_in_%": {"Be and La_s at 400 eV": 0.5, "Be_sv and La at 400 eV": 2.7, "Be_sv_GW and La_GW at 900 eV": 0.3}}, {"distance_Å": 1.5, "all_electrons_eV": 6.623, "VASP_eV": {"Be and La_s at 400 eV": 6.996, "Be_sv and La at 400 eV": 6.777, "Be_sv_GW and La_GW at 900 eV": 6.684}, "error_in_%": {"Be and La_s at 400 eV": 5.6, "Be_sv and La at 400 eV": 2.3, "Be_sv_GW and La_GW at 900 eV": 0.9}}, {"distance_Å": 1.6, "all_electrons_eV": 4.441, "VASP_eV": {"Be and La_s at 400 eV": 4.839, "Be_sv and La at 400 eV": 4.529, "Be_sv_GW and La_GW at 900 eV": 4.505}, "error_in_%": {"Be and La_s at 400 eV": 9.0, "Be_sv and La at 400 eV": 2.0, "Be_sv_GW and La_GW at 900 eV": 1.5}}, {"distance_Å": 1.8, "all_electrons_eV": 1.884, "VASP_eV": {"Be and La_s at 400 eV": 2.098, "Be_sv and La at 400 eV": 1.941, "Be_sv_GW and La_GW at 900 eV": 1.94}}]}, "notes_on_the_results": {"doubts": ["At 0.5, 1.8 Å a coupled-cluster amplitude is over 0.25, so one determinant describes the pair poorly, and MP2 and CCSD(T) are less sure there."]}, "run_times": ["a free atom's levels in PySCF, in r²SCAN and then Hartree–Fock, to choose its frozen core, 2 runs (1 atoms): 2 to 38 s each on 16 vCPUs (AMD EPYC).", "all-electron runs of a free atom in PySCF: a search of its configurations in r²SCAN, and then LDA, PBE0, ωB97M-V, Hartree–Fock, MP2 and CCSD(T), 2 runs (1 atoms): 8 to 610 s each on 16 vCPUs (AMD EPYC).", "all-electron runs of the pair at each distance in PySCF: a search of its configurations in r²SCAN, and then LDA, PBE0, ωB97M-V, Hartree–Fock, MP2 and CCSD(T) (2 atoms): 4,084 s on 32 vCPUs (AMD EPYC).", "a search of the pair's configurations, in all-electron Hartree–Fock in PySCF (2 atoms): 3,827 s on 16 vCPUs (Intel Xeon).", "all-electron runs of a free atom in PySCF, from each high-spin filling of its s and d orbitals: r²SCAN, LDA, PBE0, ωB97M-V, Hartree–Fock, MP2 and CCSD(T) (1 atoms): 790 s on 16 vCPUs (AMD EPYC).", "all-electron r²SCAN single points without spin in PySCF, of the pair and its atoms (2 atoms): 79 s on 16 vCPUs (AMD EPYC)."]}